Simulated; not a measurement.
{"formula": "MgCdSe2", "space_group": "P-4m2", "property": "point defect", "of": {"defect": "interstitial Cd"}, "method": {"name": "HSE06 supercell at one k-point, with the atoms held where r²SCAN+rVV10 left them after a search in PBEsol, and corrected for its size", "program": "VASP 6.6.1, with our DFT code for the band gap and the permittivities, and pydefect 0.10.1 for the correction", "known_error": "This sort of defect wasn't checked systematically, but donors' levels deeper than 0.1 eV were 0.3 eV from measured ones on average, and anion vacancies' 0.5 eV."}, "notes": ["Charges from +2 to 0 were calculated, in a supercell of 48 atoms whose images lie 11.3 Å apart. There, at one k-point, VASP relaxed six defect structures with PBEsol, and then, with r²SCAN+rVV10, the best at each charge that the defect held. A relaxation stops, often at its first step in the second functional, once it is predicted to gain under 4 meV more in the first or 8 meV in the second, and that gain is counted. One that runs out of steps may have up to 50 meV left. The size correction (after Kumagai and Oba) uses a static permittivity of 7.9 to 8.1 by axis.", "Each charge's spin was chosen in PBEsol, at a k-point that splits degenerate levels, so a higher one may be the true one. Only a few of its possible places were calculated, so a lower one may have been missed. Only the nearest neighbours are listed, so longer bonds may be left out.", "The remaining notes are on the crystal's structure and ground state.", "The gap in r²SCAN+rVV10 is typically 20 to 30% too narrow, by our tests."], "caution": "Some of these results are doubtful; see the notes after them.", "values": {"host_band_gap_eV": 2.49, "stable_charges": [2, 1, 0], "further_charges_may_be_stable": true, "transition_levels": [{"charges": "+2/+1", "above_valence_band_eV": 2.26, "below_conduction_band_eV": 0.23}, {"charges": "+1/0", "above_valence_band_eV": 2.42, "below_conduction_band_eV": 0.07}]}, "structure": {"cell": {"a": 4.259, "c": 5.991}, "sites": [["Mg", "1a", 0, 0, 0], ["Cd", "1c", 0.5, 0.5, 0.5], ["Se", "2g", 0, 0.5, 0.2388]], "relaxed_in": "r²SCAN+rVV10", "starting_structure": "a calculated one, made by putting other elements into a structure from the Materials Project or the Crystallography Open Database and relaxing it with the learned potential PET-OMat"}, "ground_state": {"method": "r²SCAN+rVV10", "program": "our DFT code", "energy_above_hull_meV_per_atom": 14, "magnetic_order": "none"}, "notes_on_the_results": {"notes": ["VASP then ran HSE06 on three of the defect's structures and on the perfect cell, with the atoms held. Those are the states that were stable in r²SCAN or might become so, and the hybrid hasn't tested any other charge. The valence-band top is the perfect cell's highest level, moved by r²SCAN's step from its k-point to the true top, and the gap of 2.5 eV is HSE06's by our DFT code.", "As the Fermi level rises through the gap, the defect's charge goes from +2 to +1, then 0. (+2/+1) lies 2.26 eV above the valence-band top and 0.23 eV below the conduction-band bottom. (+1/0) lies 2.42 eV above the valence-band top and 0.07 eV below the conduction-band bottom. No negative state was found to be stable in the gap.", "Counting from the valence-band top, the study from r²SCAN+rVV10's energies, in the same gap, has (+2/+1) at 2.12 eV; (+1/0) at 2.31 eV.", "At a charge of +2, it has 4 Se at 2.62 Å, 4 Mg at 3.16 Å and 2 Cd at 3.17 Å. At a charge of +1, with one unpaired electron, it has 4 Se at 2.70 Å, 2 Cd at 3.08 to 3.12 Å and 4 Mg at 3.11 Å. At a charge of 0, it has 4 Se at 2.83 to 2.86 Å, 2 Cd at 2.98 to 3.04 Å and 4 Mg at 3.01 Å.", "No run was made at a negative charge, since the search stops where PBEsol shows no level of the defect's own for more electrons, so such a state isn't ruled out.", "The charge +1 is stable by only 0.08 eV, which is within this method's error, so it may not be stable at all. HSE06 often makes so wide a gap too narrow, by a few tenths of an eV or, in the widest, by over 2 eV, so levels may lie further from one edge or both than is given, and one just inside the true gap may be missed."]}, "run_times": {"this_property": ["Our DFT code, r²SCAN single point, 2 runs (4 atoms): 3 s (96 k-points) and 7 s (360 k-points) on 4 vCPUs (Intel Xeon).", "Our DFT code, r²SCAN single point with band energies, 3 runs (4 atoms): from 4 s (96 k-points, bands at 3 k-points) to 7 s (96 k-points, bands at 78 k-points) on 4 vCPUs (Intel Xeon), summing to 16 s.", "Our DFT code, HSE06 single point (4 atoms, 108 k-points): 14 s on 16 vCPUs (Intel Xeon).", "Our DFT code, r²SCAN DFPT Γ-point phonons, permittivity and Born charges with their ground state (4 atoms, 150 k-points, 600-point k-mesh for the field's response in a reduced basis): 3.1 min on 4 vCPUs (Intel Xeon).", "pydefect, finite-size charge corrections, 10 runs: 2 s each on 4 vCPUs (AMD EPYC), summing to 20 s.", "Its runs, timed or not, include those on the perfect crystal, and the semilocal search for the defect's structures."]}}